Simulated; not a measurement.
{"formula": "In2GeSe4", "space_group": "C2/m", "property": "Seebeck coefficient against doping and temperature", "of": {"carriers": "electrons"}, "method": {"name": "Boltzmann equation at a constant relaxation time, on r²SCAN's bands with spin–orbit coupling and without rVV10", "program": "The DFT code and BoltzTraP2 26.3.1", "known_error": "In our tests on 18 doped crystals with gaps under 1 eV in r²SCAN, it missed 76 measured coefficients by 24 μV/K in the median, and nine in ten by under 100."}, "notes": ["BoltzTraP2 interpolated the bands from 591 k-points that symmetry leaves distinct, and misses further points near the edges by about 1 meV.", "The undoped values hang on the gap, and the coefficient above all on the assumption that electrons and holes have the same relaxation time. At 300 K they hold only for a perfect crystal, since a real one's defects can outnumber so few carriers.", "Each mass is that of one parabolic band with as many electrons and the same conductivity or Seebeck coefficient. Those are of the electrons alone, and count the undoped crystal's own among them.", "The values without an axis are for grains of all orientations side by side. In so low a symmetry the axes are the conductivity's principal ones, which are found anew at each doping and temperature.", "While one sign of carrier conducts, the coefficient depends on how the relaxation time changes with energy, and not on its length. The second set of values has scattering in proportion to the density of states, which in doped crystals missed measurements by more, nearly always falling short, and sometimes had the wrong sign.", "The highest power factor is sought among the dopings of 10¹⁷ to 10²¹ per cm³ that give the coefficient the carriers' own sign, and leave the Fermi level within 0.5 eV of the gap.", "Doping only moves the Fermi level in the static crystal's bands, which is crude at 10²¹ per cm³. Phonon drag and polarons are left out, and whether the crystal can be so doped or so heated isn't calculated."], "caution": "Some of these results are doubtful; see the notes after them.", "structure": {"cell": {"a": 14.169, "b": 3.993, "c": 6.787, "beta": 114.85}, "sites": [["In", "4i", 0.27, 0, 0.2872], ["Ge", "2a", 0, 0, 0], ["Se", "4i", 0.1206, 0, 0.4467], ["Se", "4i", 0.3637, 0, 0.0131]], "relaxed_in": "r²SCAN+rVV10", "starting_structure": "a calculated one from the Alexandria database"}, "values": {"net_doping_per_cm3": [1e+18, 1e+19, 1e+20, 1e+21], "seebeck_coefficient_microvolt_per_K": {"300 K": [-416, -236, -103, -30], "600 K": [-98, -280, -176, -57], "900 K": [-41, -104, -210, -82]}, "seebeck_coefficient_with_scattering_by_density_of_states_microvolt_per_K": {"300 K": [-324, -142, -43, -16], "600 K": [-172, -219, -100, -32], "900 K": [-103, -133, -139, -46]}, "seebeck_coefficient_by_axis_microvolt_per_K": {"best conducting": {"300 K": [-406, -224, -92, -23], "600 K": [-92, -266, -161, -61], "900 K": [-23, -85, -192, -86]}, "second": {"300 K": [-434, -256, -116, -33], "600 K": [-12, -268, -190, -48], "900 K": [20, -51, -216, -73]}, "third": {"300 K": [-423, -241, -108, -34], "600 K": [-293, -331, -187, -64], "900 K": [-222, -252, -235, -89]}}, "conductivity_over_relaxation_time_1e18_per_ohm_m_s": {"300 K": [0.13, 1.2, 9.8, 65], "600 K": [0.62, 1.2, 8.9, 64], "900 K": [2.8, 3.0, 8.5, 62]}, "conductivity_over_relaxation_time_by_axis_1e18_per_ohm_m_s": {"best conducting": {"300 K": [0.21, 2.0, 14, 71], "600 K": [0.9, 1.7, 12, 70], "900 K": [3.8, 4.0, 11, 68]}, "second": {"300 K": [0.095, 0.94, 8.9, 71], "600 K": [0.65, 1.1, 8.5, 69], "900 K": [3.2, 3.2, 8.5, 67]}, "third": {"300 K": [0.081, 0.77, 6.5, 52], "600 K": [0.32, 0.75, 6.1, 52], "900 K": [1.4, 1.7, 6.0, 50]}}, "undoped_seebeck_coefficient_microvolt_per_K": {"300 K": -106, "600 K": -48, "900 K": -33}, "undoped_seebeck_coefficient_with_scattering_by_density_of_states_microvolt_per_K": {"300 K": -329, "600 K": -146, "900 K": -99}, "undoped_seebeck_coefficient_by_axis_microvolt_per_K": {"best conducting": {"300 K": -144, "600 K": -43, "900 K": -16}, "second": {"300 K": 100, "600 K": 43, "900 K": 28}, "third": {"300 K": -426, "600 K": -267, "900 K": -218}}, "undoped_conductivity_over_relaxation_time_1e18_per_ohm_m_s": {"300 K": 0.013, "600 K": 0.6, "900 K": 2.8}, "undoped_conductivity_over_relaxation_time_by_axis_1e18_per_ohm_m_s": {"best conducting": {"300 K": 0.02, "600 K": 0.87, "900 K": 3.8}, "second": {"300 K": 0.013, "600 K": 0.65, "900 K": 3.2}, "third": {"300 K": 0.006, "600 K": 0.29, "900 K": 1.4}}, "undoped_carriers_of_each_sign_per_cm3": {"300 K": 6.1e+16, "600 K": 3.5e+18, "900 K": 1.9e+19}, "fermi_level_above_the_conduction_band_bottom_eV": {"300 K": [-0.06, 0.01, 0.11, 0.36], "600 K": [-0.11, -0.06, 0.08, 0.36], "900 K": [-0.11, -0.09, 0.03, 0.35]}, "conductivity_mass_in_electron_masses": {"300 K": [0.22, 0.23, 0.29, 0.43], "600 K": [0.28, 0.29, 0.32, 0.44], "900 K": [0.33, 0.33, 0.35, 0.46]}, "seebeck_mass_in_electron_masses": {"300 K": [0.56, 0.61, 0.8, 1.0], "600 K": [0.76, 0.77, 0.84, 0.97], "900 K": [0.85, 0.85, 0.88, 0.95]}, "highest_power_factor_over_relaxation_time_1e10_W_per_m_K2_s": {"300 K": 10, "600 K": 30, "900 K": 50}, "doping_at_that_power_factor_per_cm3": {"300 K": 9e+19, "600 K": 2e+20, "900 K": 4e+20}, "seebeck_coefficient_at_that_power_factor_microvolt_per_K": {"300 K": -110, "600 K": -132, "900 K": -138}, "gap_of_these_bands_eV": 0.29}, "ground_state": {"method": "r²SCAN+rVV10", "program": "dft", "energy_above_hull_meV_per_atom": 64, "magnetic_order": "none"}, "notes_on_the_results": {"notes": ["The undoped crystal's own electrons and holes change the coefficient by 10 μV/K or more up to 10¹⁹ per cm³ at 600 K and up to 10²⁰ at 900 K, and the second set's often at heavier doping and lower temperature too. Those values hang on the gap, and on giving electrons and holes the same relaxation time. r²SCAN usually makes a gap too narrow. HSE06 gives these bands a gap of 0.56 eV.", "The bands have a gap of 0.29 eV, against a gap of 0.29 eV without spin–orbit coupling.", "Within 0.3 eV of their bottom, the conduction bands have minima at the zone-boundary point k = (0.5, 0.5, −0.5) (2 valleys) and at a point near k = (0.29, 0, −0.02) (2 valleys, 0.06 eV higher). Here k is in the reciprocal axes of the conventional cell. Valleys with a barrier of under 15 meV between them count as one.", "The remaining notes are on the crystal's structure and ground state.", "In r²SCAN+rVV10, a gap as narrow as this crystal's is often half the real one, or less."]}, "run_times": {"this_property": ["r²SCAN single point, 2 runs (7 atoms): 5 s (60 k-points) and 7 s (240 k-points) on 4 vCPUs (AMD EPYC).", "r²SCAN single point with band energies, 4 runs (7 atoms, 135 k-points): from 10 s (bands at 79 k-points) to 28 s (bands at 204 k-points) on 4 vCPUs, summing to 66 s.", "r²SCAN+SOC single point with band energies, 2 runs (7 atoms, 120 k-points): 32 s (bands at 72 k-points) and 3.2 min (bands at 260 k-points) on 4 vCPUs.", "r²SCAN+SOC single point with band energies (7 atoms, 120 k-points, bands at 299 k-points): 4 s on one H100 GPU.", "BoltzTraP2, band interpolation and Boltzmann transport (7 atoms, 5 bands, 591 irreducible k-points): 6 s on 4 vCPUs (Intel Xeon).", "BoltzTraP2, band interpolation and search for valleys (7 atoms, 5 bands, 591 irreducible k-points): 5 s on 4 vCPUs (Intel Xeon).", "Together these used 21 vCPU-minutes and 4 s of an H100."]}}